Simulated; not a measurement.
{"formula": "MnIr7", "space_group": "Fm-3m", "property": "Mössbauer parameters", "of": {"nucleus": "193Ir"}, "method": {"name": "r²SCAN", "program": "dft", "known_error": "These runs use the DFT code's usual PAW data, as the ground state did."}, "notes": ["The hyperfine field rests on the calculated magnetic order, leaves out its orbital and dipolar parts, which can be as large, and isn't given as a value. It has hardly been tested at this nucleus, and may be several times off.", "Spin–orbit coupling is left out, which can move the gradients at and beside Ir. In our tests it moved some heavy elements' by next to nothing, and Bi's in Bi₂Se₃ by over half.", "The gradients are those of the magnetic state, whose order, uneven filling of the orbitals or slight distortion can give a site a gradient or an asymmetry that the structure's symmetry forbids.", "A range runs over a site's atoms, which the magnetic state makes differ.", "The remaining notes are on the crystal's structure and ground state.", "r²SCAN can give a metal moments that are too large, or that the real one lacks, and can choose the wrong order."], "caution": "Some of these results are doubtful; see the notes after them.", "values": {"sites": {"Ir1": {"isomer_shift_mm_per_s": 0.23, "quadrupole_splitting_mm_per_s": -0.14, "Vzz_1e21_V_per_m2": -0.93, "asymmetry": 0, "Vzz_axis": "along ⟨100⟩", "contact_hyperfine_field_T": null}, "Ir2": {"isomer_shift_mm_per_s": 0.21, "quadrupole_splitting_mm_per_s": {"from": 0.87, "to": 1.26}, "Vzz_1e21_V_per_m2": {"from": 5.51, "to": 7.94}, "asymmetry": {"from": 0.36, "to": 0.39}, "Vzz_axis": "along ⟨110⟩ (towards a neighbouring Ir)", "contact_hyperfine_field_T": null}}, "mean_isomer_shift_mm_per_s": 0.22}, "structure": {"cell": {"a": 7.671}, "sites": [["Mn", "4a", 0, 0, 0], ["Ir", "4b", 0.5, 0.5, 0.5], ["Ir", "24d", 0, 0.25, 0.25]], "relaxed_in": "r²SCAN", "starting_structure": "a calculated one from the Alexandria database"}, "ground_state": {"method": "r²SCAN", "program": "dft", "energy_above_hull_meV_per_atom": 0, "magnetic_order": "antiferromagnetic"}, "notes_on_the_results": {"notes": ["The parameters are for atoms at rest. Velocities are for the γ ray of 73 keV. The splitting has the sign of eQVzz, for the ground level's tabulated quadrupole moment Q of +751 mb (Stone, IAEA, INDC(NDS)-0833, 2021). A site's number counts its element's sites in the structure's order.", "At Ir1, a coarser mesh of k-points changes the quadrupole splitting by 0.03 mm/s.", "At Ir1 the calculation gives a contact hyperfine field of size 5.5 T.", "At Ir2 the calculation gives a contact hyperfine field of size 0.0 to 20.4 T.", "By Löwdin's projections in the DFT code, Ir1's d orbitals hold 7.84 electrons, and dxy + dx²−y² − (dxz + dyz)/2 − dz² is −0.01, with z along the axis of Vzz; Ir2's d orbitals hold 7.92 electrons, and dxy + dx²−y² − (dxz + dyz)/2 − dz² is +0.16, with z along the axis of Vzz. These counts move charge from anions to cations, so they compare only between sites with like neighbours, and to about 0.03 electron. A positive imbalance makes Vzz more positive, but uneven p orbitals, which aren't counted, often outweigh it.", "The isomer shift is against Ir metal, from the density at the nucleus by a straight line that is fitted to the measured shifts of 7 sites. So few sites make the known error itself unsure, and five of them are complex ions, which we calculated in salts of our own choice.", "The structure's symmetry would allow no gradient at Ir1, but the magnetic order, or a distortion too slight to be shown, breaks that symmetry."]}, "run_times": {"this_property": ["r²SCAN single point with electric field gradients (16 atoms, 810 k-points, spin-polarised): 85 s on 16 vCPUs (Intel Xeon).", "r²SCAN single point with electric field gradients on a coarser k-mesh as a check (16 atoms, 392 k-points, spin-polarised): 3.7 min on 4 vCPUs (Intel Xeon).", "r²SCAN single point (16 atoms, 392 k-points, spin-polarised): 26 s on 16 vCPUs (AMD EPYC).", "Together these used 44 vCPU-minutes."]}}